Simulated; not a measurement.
{"formula": "TlPuSn2Br8", "space_group": "P2/m", "property": "band gap", "method": {"name": "HSE06, without phonons or spin–orbit coupling", "program": "dft", "known_error": "We have no test on such magnets, and in our tests on four magnetic dioxides of actinides HSE06 missed the measured gap by 0.3 eV on average."}, "notes": ["The least direct gap is taken within one spin.", "HSE06's band edges were sought on its k-mesh, at points where the ground state's bands lie at or near their edges, and where its own levels pointed to a narrower gap. So a place that symmetry doesn't fix is usually taken from those bands, and is only rough.", "Spin–orbit coupling, which is left out, splits a partly filled f shell, and may change this gap markedly.", "Coordinates of k are in the reciprocal axes of the conventional cell.", "The remaining notes are on the crystal's structure and ground state.", "A partly filled 5f shell has several states in r²SCAN, and a calculation can end in one that is up to 0.1 eV per atom above the lowest, with another gap and another ranking of the magnetic orders.", "r²SCAN puts the filled 5f levels of plutonium too high and the empty ones too low, so the real gap may be much wider than r²SCAN's, as it was by 1.5 to 2 eV in our tests of three dioxides.", "r²SCAN+rVV10 can choose the wrong magnetic order, or give one to a crystal that really has none."], "caution": "The crystal's structure or ground state is in some doubt; see the notes after the results.", "values": {"band_gap_eV": 2.56, "gap_type": "indirect, but nearly direct", "valence_top_at": "zone-boundary point k = (0, 0.5, 0)", "conduction_bottom_at": "near k = (0.31, 0.5, −0.42)", "least_direct_gap_eV": 2.59, "least_direct_gap_at": "zone-boundary point k = (0, 0.5, 0)", "band_gap_with_spin_orbit_eV": null}, "structure": {"cell": {"a": 6.835, "b": 8.877, "c": 7.099, "beta": 90.78}, "sites": [["Tl", "1a", 0, 0, 0], ["Pu", "1b", 0, 0.5, 0], ["Sn", "2l", 0.5, 0.2471, 0.5], ["Br", "2m", 0.2611, 0, 0.6221], ["Br", "2n", 0.2288, 0.5, 0.6626], ["Br", "4o", 0.2635, 0.2756, 0.1479]], "relaxed_in": "r²SCAN+rVV10", "starting_structure": "a calculated one from the Alexandria database"}, "ground_state": {"method": "r²SCAN+rVV10", "program": "dft", "energy_above_hull_meV_per_atom": 77, "band_gap_eV": 1.02, "band_gap_with_spin_orbit_eV": 0.79, "magnetic_order": "ferromagnetic", "kind_of_order_is_decided_in_this_method": false}, "notes_on_the_results": {"notes": ["Both edges belong to the majority spin.", "HSE06 with spin–orbit coupling isn't set up here for magnets. The change that the coupling makes in r²SCAN+rVV10 would leave a gap of 2.33 eV, but what it does to this partly filled shell there needn't hold in HSE06.", "The remaining notes are on the crystal's structure and ground state.", "The ground state's moments on plutonium are the spins alone, without the orbital moments that spin–orbit coupling brings. The real moments on plutonium, and their order, may be quite different, or they may vanish.", "The magnetic order is undecided, since the lowest states are too close to rank with confidence."]}, "run_times": {"this_property": ["HSE06 single point with band energies (12 atoms, 3×3×3 k-mesh, bands at 9 k-points, spin-polarised): 10 min on 16 vCPUs (Intel Xeon).", "HSE06 single point with band energies (12 atoms, 3×3×3 k-mesh, bands at 9 k-points, spin-polarised): 6.7 min on 32 vCPUs (Intel Xeon).", "PBEsol+U single point, 2 runs (12 atoms, 8 k-points, spin-polarised): 25 to 32 s each on 4 vCPUs (Intel Xeon).", "PBEsol+U search for the lowest filling of the orbitals (12 atoms, 8 k-points, spin-polarised, light settings): 2.9 min on 4 vCPUs (Intel Xeon).", "Together these used 6.5 vCPU-hours."]}}